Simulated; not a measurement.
{"formula": "Mn3GeN", "space_group": "Pm-3m", "property": "Bader charges", "method": {"name": "r²SCAN, with Bader's analysis of the density", "program": "our DFT code", "known_error": "In our tests on over 100 crystals, our DFT code's and VASP's mean charges of an element differed by 0.01 e in the median, and by about 0.3 e at most, in perchlorates, where our DFT code's match a calculation with all the electrons."}, "notes": ["A Bader charge is not an oxidation state: in a salt it's usually smaller, and in an alloy it also counts how the atoms share the space.", "Our own script averages the atoms' charges, and gives any maximum of the density on a bond between two like atoms of a non-metal or metalloid to those atoms.", "Electrons between the atoms, as in an electride, count as an atom's unless the density has a maximum there.", "The remaining notes are on the crystal's structure and ground state.", "r²SCAN can give a metal moments that are too large, or that the real one lacks, and can choose the wrong order.", "r²SCAN's large moments on Mn made several metals' volumes over 5% too large in our tests."], "caution": "The crystal's structure or ground state is in some doubt; see the notes after the results.", "structure": {"cell": {"a": 4.003}, "sites": [["Mn", "3c", 0, 0.5, 0.5], ["Ge", "1a", 0, 0, 0], ["N", "1b", 0.5, 0.5, 0.5]], "relaxed_in": "r²SCAN", "starting_structure": "a calculated one from the Open Quantum Materials Database"}, "values": {"mean_charges_e": {"Mn": 0.88, "Ge": -0.96, "N": -1.68}, "mean_basin_volumes_Å3": {"Mn": 11.0, "Ge": 21.1, "N": 9.9}}, "ground_state": {"method": "r²SCAN", "program": "our DFT code", "energy_above_hull_meV_per_atom": 29, "magnetic_order": "ferrimagnetic"}, "notes_on_the_results": {"notes": ["The remaining notes are on the crystal's structure and ground state.", "The crystal lies 29 meV per atom above another structure of this formula, one built by analogy with a form of V₃GeN, in space group Cmcm.", "A non-collinear magnetic order, of which none was calculated, is likely to be lower.", "In its magnetic order, a distortion strains the crystal by up to 0.9%, which is averaged out in the structure that is given."]}, "run_times": {"this_property": ["Our DFT code, r²SCAN single point with Bader charges (5 atoms, 1,296 k-points, spin-polarised): 22 s on 4 vCPUs (AMD EPYC)."]}}